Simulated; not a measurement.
{"formula": "Zr6O11", "space_group": "Pmm2", "property": "dielectric response", "method": {"name": "r²SCAN perturbation theory, at 0 K", "program": "dft", "known_error": "In our tests against measurements, in r²SCAN, electronic permittivities over 5, in transition metals' compounds, were typically 16% too high (12 crystals), and static ones over 40 were from 6 to 130% too high, the largest worst (8, mostly measured at room temperature)."}, "notes": ["In our tests on crystals that have gaps under 1.5 eV and no Pb or Bi, the electronic permittivity was up to 40% off.", "The indices and the reflectance, at normal incidence, hold well below the gap and above the vibrations, and the polarisability is by Clausius and Mossotti's relation. A single permittivity is a mean over directions, and the single index and the reflectance follow from the mean electronic permittivity. The principal indices are listed lowest first, and the birefringence is their spread.", "Tensors have x along a and y in the plane of a and b, and a Born tensor is that of the atom at its site's listed position, with a row for each direction of the field. An element's sites are numbered in the structure's order.", "The listed frequencies are harmonic, at Γ and transverse, with each degenerate set given once. Stability away from Γ wasn't calculated.", "The static permittivity is for a cell that keeps its shape, so it leaves out any part from a piezoelectric strain."], "caution": "Some of these results are doubtful; see the notes after them.", "values": {"static_permittivity": 68.4, "electronic_permittivity": 6.63, "ionic_permittivity": 61.8, "refractive_index": 2.57, "principal_refractive_indices": [2.313, 2.667, 2.723], "birefringence": 0.409, "reflectance_below_the_gap": 0.194, "electronic_polarisability_Å3_per_formula_unit": 31.4, "static_permittivity_tensor": [[93.1, 0, 0], [0, 94.6, 0], [0, 0, 17.6]], "electronic_permittivity_tensor": [[7.11, 0, 0], [0, 7.41, 0], [0, 0, 5.35]], "born_charges_e": [{"site": "Zr1", "mean": 5.64, "tensor": [[5.72, 0, 0], [0, 5.74, 0], [0, 0, 5.47]]}, {"site": "Zr2", "mean": 3.78, "tensor": [[4.25, 0, 0], [0, 4.42, 0], [0, 0, 2.68]]}, {"site": "Zr3", "mean": 5.66, "tensor": [[5.74, 0, 0], [0, 5.7, 0], [0, 0, 5.53]]}, {"site": "Zr4", "mean": 5.4, "tensor": [[5.07, 0, 0], [0, 7.47, 0], [0, 0, 3.66]]}, {"site": "Zr5", "mean": 5.54, "tensor": [[5.66, 0, 0], [0, 5.78, 0], [0, 0, 5.18]]}, {"site": "Zr6", "mean": 5.67, "tensor": [[5.73, 0, 0], [0, 5.71, 0], [0, 0, 5.57]]}, {"site": "O1", "mean": -2.8, "tensor": [[-2.02, 0, 0], [0, -3.78, 0], [0, 0, -2.61]]}, {"site": "O2", "mean": -3.13, "tensor": [[-4.23, 0, 0], [0, -3.61, 0], [0, 0, -1.53]]}, {"site": "O3", "mean": -2.6, "tensor": [[-2.18, 0, 0], [0, -3.53, 0], [0, 0, -2.1]]}, {"site": "O4", "mean": -2.82, "tensor": [[-3.64, 0, 0], [0, -2.09, 0], [0, 0, -2.74]]}, {"site": "O5", "mean": -2.83, "tensor": [[-2.08, 0, 0], [0, -3.61, 0], [0, 0, -2.81]]}, {"site": "O6", "mean": -2.84, "tensor": [[-3.65, 0, 0], [0, -2.05, 0], [0, 0, -2.81]]}, {"site": "O7", "mean": -3.1, "tensor": [[-1.9, 0, 0], [0, -4.83, 0], [0, 0, -2.59]]}, {"site": "O8", "mean": -3.1, "tensor": [[-3.04, 0, 0], [0, -3.58, 0], [0, 0, -2.67]]}, {"site": "O9", "mean": -2.81, "tensor": [[-3.64, 0, 0], [0, -2.03, 0], [0, 0, -2.74]]}, {"site": "O10", "mean": -2.83, "tensor": [[-2.03, 0, 0], [0, -3.7, 0], [0, 0, -2.74]]}, {"site": "O11", "mean": -2.83, "tensor": [[-3.75, 0, 0], [0, -1.99, 0], [0, 0, -2.75]]}], "infrared_active_frequencies_cm-1": [21, 33, 38, 41, 80, 85, 92, 96, 105, 105, 122, 134, 140, 140, 142, 144, 152, 156, 246, 261, 294, 310, 350, 404, 405, 407, 414, 417, 436, 437, 443, 454, 463, 470, 475, 510, 538, 564, 602, 629, 638, 646, 646, 646, 649, 650, 652, 660], "permittivity_that_each_adds": [4.72, 3.34, 0.07, 0.28, 4.97, 0.61, 3.83, 12.3, 10.9, 4.79, 3.23, 2.54, 0.03, 0.0, 0.0, 0.03, 0.0, 1.36, 0.01, 0.0, 0.0, 0.44, 3.54, 0.0, 0.06, 0.04, 0.14, 0.38, 0.0, 0.05, 1.22, 1.6, 0.51, 0.02, 0.44, 0.27, 0.0, 0.01, 0.01, 0.0, 0.0, 0.0, 0.0, 0.0, 0.0, 0.0, 0.0, 0.03], "other_optical_frequencies_cm-1": [], "highest_polar_longitudinal_frequency_cm-1": 709}, "structure": {"cell": {"a": 3.587, "b": 3.604, "c": 15.612}, "sites": [["Zr", "1a", 0, 0, 0], ["Zr", "1a", 0, 0, 0.3313], ["Zr", "1a", 0, 0, 0.6645], ["Zr", "1d", 0.5, 0.5, 0.1665], ["Zr", "1d", 0.5, 0.5, 0.4969], ["Zr", "1d", 0.5, 0.5, 0.8319], ["O", "1b", 0, 0.5, 0.0655], ["O", "1b", 0, 0.5, 0.2337], ["O", "1b", 0, 0.5, 0.3972], ["O", "1b", 0, 0.5, 0.5641], ["O", "1b", 0, 0.5, 0.7311], ["O", "1b", 0, 0.5, 0.8984], ["O", "1c", 0.5, 0, 0.1046], ["O", "1c", 0.5, 0, 0.4311], ["O", "1c", 0.5, 0, 0.5989], ["O", "1c", 0.5, 0, 0.7669], ["O", "1c", 0.5, 0, 0.9351]], "relaxed_in": "r²SCAN", "starting_structure": "a calculated one from the Alexandria database"}, "ground_state": {"method": "r²SCAN", "program": "dft", "energy_above_hull_meV_per_atom": 82, "magnetic_order": "none"}, "notes_on_the_results": {"notes": ["The least direct gap is only 1.09 eV in r²SCAN, whose gaps are usually too narrow, so the electronic permittivity and the figures that grow with it may be too large. In our tests r²SCAN's ε∞ was 7% above measurement in GaAs, but 29% in Cu₂O, whose band edge has d states.", "Of the 61.8 that the ions add to the mean permittivity, 12.3 comes from the vibration at 96 cm⁻¹ (kinetic energy 89% O and 11% Zr), 10.9 from that at 105 cm⁻¹ (84% O and 16% Zr) and 4.97 from that at 80 cm⁻¹ (69% O and 31% Zr). The lowest vibration that adds 0.1 or more is at 21 cm⁻¹ (83% Zr and 17% O), and adds 4.72. The polar vibrations' mean frequency, weighted by what each adds and taken over inverse squares, is 58 cm⁻¹.", "The lowest optical vibration's kinetic energy is 83% Zr and 17% O, and the highest one's 98% O.", "The remaining notes are on the crystal's structure and ground state.", "Learned potentials relaxed some other structures of this formula and put them higher, and DFT didn't calculate them, so one may still be lower.", "At its size, the gap in r²SCAN is typically 20 to 40% too narrow, by our tests, and can be under half the real one."]}, "run_times": {"this_property": ["r²SCAN DFPT Γ-point phonons, permittivity and Born charges with their ground state (17 atoms, 140 k-points, further k-points of its own for the field's response): 8 s on one H100 GPU.", "r²SCAN DFPT Γ-point phonons with their ground state (17 atoms, 504 k-points): 2.5 min on 16 vCPUs (AMD EPYC).", "Together these used 40 vCPU-minutes and 8 s of an H100."]}}